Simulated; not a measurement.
{"formula": "TbWO4Br", "space_group": "P-1", "property": "infrared spectrum", "method": {"name": "r²SCAN, from the harmonic vibrations at Γ and the Born charges", "program": "our DFT code", "known_error": "In our tests of r²SCAN on 200 measured infrared and Raman lines of 41 crystals, half of the frequencies were within 1.6% and nine in ten within 7%, soft ones worst, but no intensity was compared with a measurement; none of those tests used our PAW files with 4f in the core."}, "notes": ["By symmetry, the optical modes are 42Ag, seen in Raman spectra alone; and 39Au, seen in infrared spectra alone.", "Only a few kinds of bond are examined in naming a mode's motion, so it may also stretch others.", "The lines are at their harmonic, transverse frequencies. Stability away from Γ wasn't calculated. Intensities are areas, averaged over directions and for a mole of the formula as it's written. A relative one has the largest as 100, and is null where symmetry forbids the line. Only the main shares of the kinetic energy are given.", "The values leave out spin–orbit coupling.", "The remaining notes are on the crystal's structure and ground state.", "Tb is calculated as trivalent, with its 4f electrons held in the core, so their moment and levels are left out. Its PAW file is pslibrary's, regenerated with an added f projector that was set by agreement with VASP.", "Tb's filled 4f level can really lie above the anions' bands, and narrow the gap greatly.", "The gap in r²SCAN is usually too narrow, unless a real 4f level lies inside it.", "The ground state's values with spin–orbit coupling are our DFT code's without it, plus the changes that VASP finds in r²SCAN, since our DFT code can't add it with our PAW files that hold 4f electrons in the core."], "caution": "Some of these results are doubtful; see the notes after them.", "structure": {"cell": {"a": 6.948, "b": 7.26, "c": 10.932, "alpha": 103.37, "beta": 108.1, "gamma": 94.36}, "sites": [["Tb", "2i", 0.1207, 0.3398, 0.2342], ["Tb", "2i", 0.1611, 0.1097, 0.7321], ["W", "2i", 0.2263, 0.8157, 0.1328], ["W", "2i", 0.2686, 0.5886, 0.6256], ["O", "2i", 0.0951, 0.011, 0.1821], ["O", "2i", 0.1386, 0.6359, 0.1982], ["O", "2i", 0.1568, 0.7838, 0.7018], ["O", "2i", 0.1571, 0.7345, 0.9579], ["O", "2i", 0.1622, 0.5046, 0.4485], ["O", "2i", 0.2264, 0.4017, 0.6975], ["O", "2i", 0.4653, 0.3472, 0.3328], ["O", "2i", 0.5053, 0.1176, 0.7952], ["Br", "2i", 0.2381, -0.0051, 0.4794], ["Br", "2i", 0.3136, 0.2816, 0.0192]], "relaxed_in": "r²SCAN", "starting_structure": "a calculated one from the Materials Project"}, "values": {"infrared_active_lines": 39, "strongest_line_cm-1": 750, "its_intensity_km_per_mol": 1231, "total_intensity_km_per_mol": 5077, "highest_polar_longitudinal_frequency_cm-1": 997, "lines": [{"frequency_cm-1": 25, "symmetry": "Au", "relative_intensity": 0, "raman_active": false, "kinetic_energy": "Br 69%"}, {"frequency_cm-1": 39, "symmetry": "Ag", "relative_intensity": null, "raman_active": true, "kinetic_energy": "Br 71%"}, {"frequency_cm-1": 42, "symmetry": "Ag", "relative_intensity": null, "raman_active": true, "kinetic_energy": "W 42%, Tb 39%"}, {"frequency_cm-1": 49, "symmetry": "Ag", "relative_intensity": null, "raman_active": true, "kinetic_energy": "Br 40%, Tb 27%, W 25%"}, {"frequency_cm-1": 53, "symmetry": "Au", "relative_intensity": 0, "raman_active": false, "kinetic_energy": "Br 56%, W 22%"}, {"frequency_cm-1": 55, "symmetry": "Ag", "relative_intensity": null, "raman_active": true, "kinetic_energy": "Br 58%, W 22%"}, {"frequency_cm-1": 59, "symmetry": "Ag", "relative_intensity": null, "raman_active": true, "kinetic_energy": "Tb 33%, Br 33%, W 27%"}, {"frequency_cm-1": 69, "symmetry": "Au", "relative_intensity": 0, "raman_active": false, "kinetic_energy": "Br 52%, Tb 29%"}, {"frequency_cm-1": 75, "symmetry": "Au", "relative_intensity": 0, "raman_active": false, "kinetic_energy": "W 36%, Tb 27%, Br 25%"}, {"frequency_cm-1": 75, "symmetry": "Ag", "relative_intensity": null, "raman_active": true, "kinetic_energy": "Tb 38%, Br 33%, W 19%"}, {"frequency_cm-1": 79, "symmetry": "Au", "relative_intensity": 0, "raman_active": false, "kinetic_energy": "Br 46%, W 31%"}, {"frequency_cm-1": 87, "symmetry": "Ag", "relative_intensity": null, "raman_active": true, "kinetic_energy": "Tb 37%, W 35%, O 17%"}, {"frequency_cm-1": 90, "symmetry": "Ag", "relative_intensity": null, "raman_active": true, "kinetic_energy": "W 52%, O 21%, Tb 15%", "motion": "shifts WO₄ groups"}, {"frequency_cm-1": 94, "symmetry": "Au", "relative_intensity": 0, "raman_active": false, "kinetic_energy": "W 37%, O 32%, Br 21%"}, {"frequency_cm-1": 100, "symmetry": "Au", "relative_intensity": 0, "raman_active": false, "kinetic_energy": "W 30%, Tb 30%, Br 27%"}, {"frequency_cm-1": 101, "symmetry": "Ag", "relative_intensity": null, "raman_active": true, "kinetic_energy": "W 41%, Br 26%, O 18%"}, {"frequency_cm-1": 105, "symmetry": "Ag", "relative_intensity": null, "raman_active": true, "kinetic_energy": "W 40%, O 32%, Br 19%"}, {"frequency_cm-1": 107, "symmetry": "Au", "relative_intensity": 0, "raman_active": false, "kinetic_energy": "Br 39%, Tb 25%, O 21%"}, {"frequency_cm-1": 113, "symmetry": "Ag", "relative_intensity": null, "raman_active": true, "kinetic_energy": "Br 41%, O 32%, Tb 18%"}, {"frequency_cm-1": 114, "symmetry": "Au", "relative_intensity": 2, "raman_active": false, "kinetic_energy": "W 29%, O 25%, Tb 24%"}, {"frequency_cm-1": 116, "symmetry": "Ag", "relative_intensity": null, "raman_active": true, "kinetic_energy": "W 36%, Tb 26%, O 22%"}, {"frequency_cm-1": 125, "symmetry": "Ag", "relative_intensity": null, "raman_active": true, "kinetic_energy": "Br 42%, O 25%, Tb 23%"}, {"frequency_cm-1": 127, "symmetry": "Au", "relative_intensity": 7, "raman_active": false, "kinetic_energy": "Tb 34%, Br 33%, O 17%"}, {"frequency_cm-1": 132, "symmetry": "Au", "relative_intensity": 3, "raman_active": false, "kinetic_energy": "O 35%, Tb 31%, W 18%"}, {"frequency_cm-1": 139, "symmetry": "Au", "relative_intensity": 9, "raman_active": false, "kinetic_energy": "Br 49%, Tb 36%"}, {"frequency_cm-1": 141, "symmetry": "Ag", "relative_intensity": null, "raman_active": true, "kinetic_energy": "Br 57%, Tb 25%"}, {"frequency_cm-1": 142, "symmetry": "Ag", "relative_intensity": null, "raman_active": true, "kinetic_energy": "O 39%, Tb 37%"}, {"frequency_cm-1": 145, "symmetry": "Ag", "relative_intensity": null, "raman_active": true, "kinetic_energy": "Tb 38%, O 34%, Br 24%"}, {"frequency_cm-1": 147, "symmetry": "Au", "relative_intensity": 2, "raman_active": false, "kinetic_energy": "Br 63%, Tb 17%"}, {"frequency_cm-1": 156, "symmetry": "Ag", "relative_intensity": null, "raman_active": true, "kinetic_energy": "Tb 39%, W 23%, Br 21%"}, {"frequency_cm-1": 161, "symmetry": "Ag", "relative_intensity": null, "raman_active": true, "kinetic_energy": "Br 39%, Tb 35%"}, {"frequency_cm-1": 162, "symmetry": "Au", "relative_intensity": 7, "raman_active": false, "kinetic_energy": "Tb 54%, W 27%"}, {"frequency_cm-1": 165, "symmetry": "Au", "relative_intensity": 4, "raman_active": false, "kinetic_energy": "Tb 57%, W 19%, O 19%"}, {"frequency_cm-1": 171, "symmetry": "Au", "relative_intensity": 1, "raman_active": false, "kinetic_energy": "O 54%, Tb 27%"}, {"frequency_cm-1": 171, "symmetry": "Ag", "relative_intensity": null, "raman_active": true, "kinetic_energy": "Tb 48%, W 19%, Br 18%"}, {"frequency_cm-1": 189, "symmetry": "Au", "relative_intensity": 4, "raman_active": false, "kinetic_energy": "O 77%", "motion": "turns WO₄ groups"}, {"frequency_cm-1": 190, "symmetry": "Ag", "relative_intensity": null, "raman_active": true, "kinetic_energy": "O 81%", "motion": "turns WO₄ groups"}, {"frequency_cm-1": 204, "symmetry": "Au", "relative_intensity": 1, "raman_active": false, "kinetic_energy": "O 84%", "motion": "turns WO₄ groups"}, {"frequency_cm-1": 208, "symmetry": "Ag", "relative_intensity": null, "raman_active": true, "kinetic_energy": "O 69%, W 15%", "motion": "turns WO₄ groups"}, {"frequency_cm-1": 219, "symmetry": "Ag", "relative_intensity": null, "raman_active": true, "kinetic_energy": "O 67%, Tb 20%", "motion": "turns WO₄ groups"}, {"frequency_cm-1": 222, "symmetry": "Au", "relative_intensity": 5, "raman_active": false, "kinetic_energy": "O 77%", "motion": "turns WO₄ groups"}, {"frequency_cm-1": 222, "symmetry": "Ag", "relative_intensity": null, "raman_active": true, "kinetic_energy": "O 77%", "motion": "turns WO₄ groups"}, {"frequency_cm-1": 226, "symmetry": "Au", "relative_intensity": 0, "raman_active": false, "kinetic_energy": "O 81%", "motion": "turns WO₄ groups"}, {"frequency_cm-1": 231, "symmetry": "Ag", "relative_intensity": null, "raman_active": true, "kinetic_energy": "O 83%", "motion": "turns WO₄ groups"}, {"frequency_cm-1": 238, "symmetry": "Au", "relative_intensity": 0, "raman_active": false, "kinetic_energy": "O 83%", "motion": "turns WO₄ groups"}, {"frequency_cm-1": 267, "symmetry": "Au", "relative_intensity": 2, "raman_active": false, "kinetic_energy": "O 89%", "motion": "bends WO₄ groups"}, {"frequency_cm-1": 279, "symmetry": "Ag", "relative_intensity": null, "raman_active": true, "kinetic_energy": "O 94%", "motion": "bends WO₄ groups"}, {"frequency_cm-1": 285, "symmetry": "Au", "relative_intensity": 5, "raman_active": false, "kinetic_energy": "O 90%", "motion": "bends WO₄ groups"}, {"frequency_cm-1": 287, "symmetry": "Ag", "relative_intensity": null, "raman_active": true, "kinetic_energy": "O 95%", "motion": "bends WO₄ groups"}, {"frequency_cm-1": 296, "symmetry": "Au", "relative_intensity": 0, "raman_active": false, "kinetic_energy": "O 95%", "motion": "bends WO₄ groups"}, {"frequency_cm-1": 313, "symmetry": "Au", "relative_intensity": 3, "raman_active": false, "kinetic_energy": "O 93%", "motion": "bends WO₄ groups"}, {"frequency_cm-1": 317, "symmetry": "Ag", "relative_intensity": null, "raman_active": true, "kinetic_energy": "O 93%", "motion": "bends WO₄ groups"}, {"frequency_cm-1": 319, "symmetry": "Au", "relative_intensity": 3, "raman_active": false, "kinetic_energy": "O 93%", "motion": "bends WO₄ groups"}, {"frequency_cm-1": 323, "symmetry": "Ag", "relative_intensity": null, "raman_active": true, "kinetic_energy": "O 97%", "motion": "bends WO₄ groups"}, {"frequency_cm-1": 329, "symmetry": "Ag", "relative_intensity": null, "raman_active": true, "kinetic_energy": "O 93%", "motion": "bends WO₄ groups"}, {"frequency_cm-1": 332, "symmetry": "Au", "relative_intensity": 3, "raman_active": false, "kinetic_energy": "O 91%", "motion": "bends WO₄ groups"}, {"frequency_cm-1": 337, "symmetry": "Ag", "relative_intensity": null, "raman_active": true, "kinetic_energy": "O 95%", "motion": "bends WO₄ groups"}, {"frequency_cm-1": 343, "symmetry": "Au", "relative_intensity": 2, "raman_active": false, "kinetic_energy": "O 98%", "motion": "bends WO₄ groups"}, {"frequency_cm-1": 352, "symmetry": "Ag", "relative_intensity": null, "raman_active": true, "kinetic_energy": "O 94%", "motion": "bends WO₄ groups"}, {"frequency_cm-1": 354, "symmetry": "Au", "relative_intensity": 4, "raman_active": false, "kinetic_energy": "O 94%", "motion": "bends WO₄ groups"}, {"frequency_cm-1": 378, "symmetry": "Ag", "relative_intensity": null, "raman_active": true, "kinetic_energy": "O 97%", "motion": "bends WO₄ groups"}, {"frequency_cm-1": 387, "symmetry": "Ag", "relative_intensity": null, "raman_active": true, "kinetic_energy": "O 94%", "motion": "bends WO₄ groups"}, {"frequency_cm-1": 392, "symmetry": "Au", "relative_intensity": 2, "raman_active": false, "kinetic_energy": "O 95%", "motion": "bends WO₄ groups"}, {"frequency_cm-1": 404, "symmetry": "Au", "relative_intensity": 15, "raman_active": false, "kinetic_energy": "O 93%", "motion": "bends WO₄ groups"}, {"frequency_cm-1": 411, "symmetry": "Ag", "relative_intensity": null, "raman_active": true, "kinetic_energy": "O 92%", "motion": "bends WO₄ groups"}, {"frequency_cm-1": 750, "symmetry": "Au", "relative_intensity": 100, "raman_active": false, "kinetic_energy": "O 88%", "motion": "stretches W–O antisymmetrically"}, {"frequency_cm-1": 755, "symmetry": "Ag", "relative_intensity": null, "raman_active": true, "kinetic_energy": "O 89%", "motion": "stretches W–O antisymmetrically"}, {"frequency_cm-1": 796, "symmetry": "Ag", "relative_intensity": null, "raman_active": true, "kinetic_energy": "O 90%", "motion": "stretches W–O antisymmetrically"}, {"frequency_cm-1": 800, "symmetry": "Au", "relative_intensity": 14, "raman_active": false, "kinetic_energy": "O 90%", "motion": "stretches W–O antisymmetrically"}, {"frequency_cm-1": 827, "symmetry": "Ag", "relative_intensity": null, "raman_active": true, "kinetic_energy": "O 89%", "motion": "stretches W–O antisymmetrically"}, {"frequency_cm-1": 840, "symmetry": "Au", "relative_intensity": 90, "raman_active": false, "kinetic_energy": "O 89%", "motion": "stretches W–O antisymmetrically"}, {"frequency_cm-1": 843, "symmetry": "Ag", "relative_intensity": null, "raman_active": true, "kinetic_energy": "O 89%", "motion": "stretches W–O antisymmetrically"}, {"frequency_cm-1": 855, "symmetry": "Au", "relative_intensity": 9, "raman_active": false, "kinetic_energy": "O 89%", "motion": "stretches W–O antisymmetrically"}, {"frequency_cm-1": 859, "symmetry": "Ag", "relative_intensity": null, "raman_active": true, "kinetic_energy": "O 89%", "motion": "stretches W–O antisymmetrically"}, {"frequency_cm-1": 876, "symmetry": "Au", "relative_intensity": 98, "raman_active": false, "kinetic_energy": "O 90%", "motion": "stretches W–O antisymmetrically"}, {"frequency_cm-1": 895, "symmetry": "Ag", "relative_intensity": null, "raman_active": true, "kinetic_energy": "O 90%", "motion": "stretches W–O antisymmetrically"}, {"frequency_cm-1": 936, "symmetry": "Au", "relative_intensity": 6, "raman_active": false, "kinetic_energy": "O 91%", "motion": "stretches W–O antisymmetrically"}, {"frequency_cm-1": 985, "symmetry": "Ag", "relative_intensity": null, "raman_active": true, "kinetic_energy": "O 99%", "motion": "stretches W–O symmetrically"}, {"frequency_cm-1": 985, "symmetry": "Au", "relative_intensity": 8, "raman_active": false, "kinetic_energy": "O 99%", "motion": "stretches W–O symmetrically"}, {"frequency_cm-1": 986, "symmetry": "Au", "relative_intensity": 1, "raman_active": false, "kinetic_energy": "O 100%", "motion": "stretches W–O symmetrically"}, {"frequency_cm-1": 994, "symmetry": "Ag", "relative_intensity": null, "raman_active": true, "kinetic_energy": "O 100%", "motion": "stretches W–O symmetrically"}]}, "ground_state": {"method": "r²SCAN", "program": "our DFT code", "energy_above_hull_meV_per_atom": 0, "magnetic_order_without_4f_moments": "none"}, "notes_on_the_results": {"notes": ["The second strongest line, at 876 cm⁻¹, is 98% as strong as the strongest, so a small error could make them change places.", "The Born charges, as means over directions and each element's atoms, are 4.56 for Tb, 4.54 for W, −1.98 for O and −1.16 for Br. A line's dipole needn't follow from the mean Born charges, since their principal values run from −4.39 to −0.72 for O and from −1.87 to −0.74 for Br."]}, "run_times": {"this_property": ["Our DFT code, r²SCAN DFPT Γ-point phonons, permittivity and Born charges with their ground state (28 atoms, 24 k-points, 288-point k-mesh for the field's response in a reduced basis): 7.2 min on one H100 GPU."]}}